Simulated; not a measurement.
{"series": "dissociative adsorption, as a guest atom changes (reaction: Ga(CH₃)₃(g) → Ga(CH₃)₂* + CH₃*; crystal: GaN; face: (10-10); cover of the other sites: none; at two bonded surface atoms (bare Ga and bare N))", "what_changes": "a guest atom", "about": "These values are gathered from the members' own records, and the series may have further members that aren't given here. A pair of members is compared in the methods that have both. The methods disagree on it if two put it in opposite orders, each by more than any stated margin, and it's otherwise too close to tell if one is within that margin. Signs are counted likewise. A percentage is null where the mean size is within the margin. Agreement between methods doesn't show that they're right.", "quantities": [{"quantity": "the barrier from the lowest earlier minimum on the surface to the saddle, in eV", "methods_and_checks": ["Plane-wave PAW DFT on slabs in the DFT code, with no zero-point terms. A learned potential proposed the structures, r²SCAN+rVV10 converged them, and any other method is a single point on those. This sort of step missed our check against measurements. Against 3 measured activation energies of hydrides' and HCl's sticking on Si(001) and Ge(001), with zero-point terms added and the lowest of our mechanisms for each, r²SCAN+rVV10 was off by 0.33 eV on average (98% of their mean size), and too low in each. On the same structures the error was 0.26 eV (77%) in HSE06-D3(BJ), 0.21 eV (62%) in rev-vdW-DF2, 0.19 eV (57%) in RPBE. An apparent activation energy of sticking is only a rough measure of the saddle's energy from the gas. RPBE has no dispersion term, so can put a state that dispersion binds, as it does a large adsorbed molecule, far too high. The methods' agreement is therefore also counted without it."], "members": [{"member": "none", "note": "A path with no barrier was found."}, {"member": "with one Al atom in the nearest like top site that isn't bonded to the site", "note": "A path with no barrier was found."}, {"member": "with one In atom in the nearest like top site that isn't bonded to the site", "r²SCAN+rVV10": 0.06, "HSE06-D3(BJ)": 0.04, "rev-vdW-DF2": 0.04, "RPBE": 0.01, "ωB97M-V": 0.04}, {"member": "with one Mg atom in the nearest like top site that isn't bonded to the site", "note": "Its own record lists a doubt.", "r²SCAN+rVV10": 0.06, "HSE06-D3(BJ)": 0.05, "rev-vdW-DF2": 0.04, "RPBE": 0.01}, {"member": "with one Sc atom in the nearest like top site that isn't bonded to the site", "r²SCAN+rVV10": 0.09, "HSE06-D3(BJ)": 0.08, "rev-vdW-DF2": 0.07, "RPBE": 0.05, "ωB97M-V": 0.09}, {"member": "with one Si atom in the nearest like top site that isn't bonded to the site", "note": "A path with no barrier was found."}], "agreement": {"margin": 0.03, "all methods but RPBE": {"on_each_member's_sign": {"agree": 3, "disagree": 0}, "on_each_pair's_order": {"agree": 0, "disagree": 0, "too_close_to_tell": 3}}, "all methods": {"on_each_member's_sign": {"agree": 1, "disagree": 0, "too_close_to_tell": 2}, "on_each_pair's_order": {"agree": 0, "disagree": 0, "too_close_to_tell": 3}}, "HSE06-D3(BJ) against r²SCAN+rVV10": {"on_each_member's_sign": {"agree": 3, "disagree": 0}, "on_each_pair's_order": {"agree": 0, "disagree": 0, "too_close_to_tell": 3}, "mean_difference": -0.0133, "mean_absolute_difference_as_percent_of_the_mean_size": 19.0, "mean_absolute_difference_in_changes_between_members_as_percent_of_their_mean_size": null}, "rev-vdW-DF2 against r²SCAN+rVV10": {"on_each_member's_sign": {"agree": 3, "disagree": 0}, "on_each_pair's_order": {"agree": 0, "disagree": 0, "too_close_to_tell": 3}, "mean_difference": -0.02, "mean_absolute_difference_as_percent_of_the_mean_size": 28.6, "mean_absolute_difference_in_changes_between_members_as_percent_of_their_mean_size": null}, "ωB97M-V against r²SCAN+rVV10": {"on_each_member's_sign": {"agree": 2, "disagree": 0}, "on_each_pair's_order": {"agree": 0, "disagree": 0, "too_close_to_tell": 1}, "mean_difference": -0.01, "mean_absolute_difference_as_percent_of_the_mean_size": 13.3, "mean_absolute_difference_in_changes_between_members_as_percent_of_their_mean_size": null}, "RPBE against r²SCAN+rVV10": {"on_each_member's_sign": {"agree": 1, "disagree": 0, "too_close_to_tell": 2}, "on_each_pair's_order": {"agree": 0, "disagree": 0, "too_close_to_tell": 3}, "mean_difference": -0.0467, "mean_absolute_difference_as_percent_of_the_mean_size": 66.7, "mean_absolute_difference_in_changes_between_members_as_percent_of_their_mean_size": null}}}, {"quantity": "the largest rise on the whole way from the reactants to the products, any desorption included, in eV", "methods_and_checks": ["Plane-wave PAW DFT on slabs in the DFT code, with no zero-point terms. A learned potential proposed the structures, r²SCAN+rVV10 converged them, and any other method is a single point on those. This sort of step missed our check against measurements. Against 3 measured activation energies of hydrides' and HCl's sticking on Si(001) and Ge(001), with zero-point terms added and the lowest of our mechanisms for each, r²SCAN+rVV10 was off by 0.33 eV on average (98% of their mean size), and too low in each. On the same structures the error was 0.26 eV (77%) in HSE06-D3(BJ), 0.21 eV (62%) in rev-vdW-DF2, 0.19 eV (57%) in RPBE. An apparent activation energy of sticking is only a rough measure of the saddle's energy from the gas. RPBE has no dispersion term, so can put a state that dispersion binds, as it does a large adsorbed molecule, far too high. The methods' agreement is therefore also counted without it."], "members": [{"member": "none", "note": "A path with no barrier was found. The rise from the adsorbed complex is unknown."}, {"member": "with one Al atom in the nearest like top site that isn't bonded to the site", "note": "A path with no barrier was found. The rise from the adsorbed complex is unknown."}, {"member": "with one In atom in the nearest like top site that isn't bonded to the site", "r²SCAN+rVV10": 0.06, "HSE06-D3(BJ)": 0.04, "rev-vdW-DF2": 0.04, "RPBE": 0.01, "ωB97M-V": 0.04}, {"member": "with one Mg atom in the nearest like top site that isn't bonded to the site", "note": "Its own record lists a doubt.", "r²SCAN+rVV10": 0.06, "HSE06-D3(BJ)": 0.05, "rev-vdW-DF2": 0.04, "RPBE": 0.01}, {"member": "with one Sc atom in the nearest like top site that isn't bonded to the site", "r²SCAN+rVV10": 0.09, "HSE06-D3(BJ)": 0.08, "rev-vdW-DF2": 0.07, "RPBE": 0.05, "ωB97M-V": 0.09}, {"member": "with one Si atom in the nearest like top site that isn't bonded to the site", "note": "No saddle was found.", "r²SCAN+rVV10": 0.0}], "agreement": {"margin": 0.03, "all methods but RPBE": {"on_each_member's_sign": {"agree": 3, "disagree": 0}, "on_each_pair's_order": {"agree": 0, "disagree": 0, "too_close_to_tell": 3}}, "all methods": {"on_each_member's_sign": {"agree": 1, "disagree": 0, "too_close_to_tell": 2}, "on_each_pair's_order": {"agree": 0, "disagree": 0, "too_close_to_tell": 3}}, "HSE06-D3(BJ) against r²SCAN+rVV10": {"on_each_member's_sign": {"agree": 3, "disagree": 0}, "on_each_pair's_order": {"agree": 0, "disagree": 0, "too_close_to_tell": 3}, "mean_difference": -0.0133, "mean_absolute_difference_as_percent_of_the_mean_size": 19.0, "mean_absolute_difference_in_changes_between_members_as_percent_of_their_mean_size": null}, "rev-vdW-DF2 against r²SCAN+rVV10": {"on_each_member's_sign": {"agree": 3, "disagree": 0}, "on_each_pair's_order": {"agree": 0, "disagree": 0, "too_close_to_tell": 3}, "mean_difference": -0.02, "mean_absolute_difference_as_percent_of_the_mean_size": 28.6, "mean_absolute_difference_in_changes_between_members_as_percent_of_their_mean_size": null}, "ωB97M-V against r²SCAN+rVV10": {"on_each_member's_sign": {"agree": 2, "disagree": 0}, "on_each_pair's_order": {"agree": 0, "disagree": 0, "too_close_to_tell": 1}, "mean_difference": -0.01, "mean_absolute_difference_as_percent_of_the_mean_size": 13.3, "mean_absolute_difference_in_changes_between_members_as_percent_of_their_mean_size": null}, "RPBE against r²SCAN+rVV10": {"on_each_member's_sign": {"agree": 1, "disagree": 0, "too_close_to_tell": 2}, "on_each_pair's_order": {"agree": 0, "disagree": 0, "too_close_to_tell": 3}, "mean_difference": -0.0467, "mean_absolute_difference_as_percent_of_the_mean_size": 66.7, "mean_absolute_difference_in_changes_between_members_as_percent_of_their_mean_size": null}}}, {"quantity": "the saddle's energy from the gas, in eV", "methods_and_checks": ["Plane-wave PAW DFT on slabs in the DFT code, with no zero-point terms. A learned potential proposed the structures, r²SCAN+rVV10 converged them, and any other method is a single point on those. This sort of step missed our check against measurements. Against 3 measured activation energies of hydrides' and HCl's sticking on Si(001) and Ge(001), with zero-point terms added and the lowest of our mechanisms for each, r²SCAN+rVV10 was off by 0.33 eV on average (98% of their mean size), and too low in each. On the same structures the error was 0.26 eV (77%) in HSE06-D3(BJ), 0.21 eV (62%) in rev-vdW-DF2, 0.19 eV (57%) in RPBE. An apparent activation energy of sticking is only a rough measure of the saddle's energy from the gas. RPBE has no dispersion term, so can put a state that dispersion binds, as it does a large adsorbed molecule, far too high. The methods' agreement is therefore also counted without it."], "members": [{"member": "none", "note": "A path with no barrier was found."}, {"member": "with one Al atom in the nearest like top site that isn't bonded to the site", "note": "A path with no barrier was found."}, {"member": "with one In atom in the nearest like top site that isn't bonded to the site", "r²SCAN+rVV10": -1.68, "HSE06-D3(BJ)": -1.81, "rev-vdW-DF2": -1.33, "RPBE": -0.21, "ωB97M-V": -1.74}, {"member": "with one Mg atom in the nearest like top site that isn't bonded to the site", "note": "Its own record lists a doubt.", "r²SCAN+rVV10": -1.81, "HSE06-D3(BJ)": -1.94, "rev-vdW-DF2": -1.49, "RPBE": -0.42}, {"member": "with one Sc atom in the nearest like top site that isn't bonded to the site", "r²SCAN+rVV10": -1.96, "HSE06-D3(BJ)": -2.12, "rev-vdW-DF2": -1.63, "RPBE": -0.52, "ωB97M-V": -2.03}, {"member": "with one Si atom in the nearest like top site that isn't bonded to the site", "note": "A path with no barrier was found."}], "agreement": {"margin": 0.03, "all methods but RPBE": {"on_each_member's_sign": {"agree": 3, "disagree": 0}, "on_each_pair's_order": {"agree": 3, "disagree": 0}}, "all methods": {"on_each_member's_sign": {"agree": 3, "disagree": 0}, "on_each_pair's_order": {"agree": 3, "disagree": 0}}, "HSE06-D3(BJ) against r²SCAN+rVV10": {"on_each_member's_sign": {"agree": 3, "disagree": 0}, "on_each_pair's_order": {"agree": 3, "disagree": 0}, "mean_difference": -0.14, "mean_absolute_difference_as_percent_of_the_mean_size": 7.7, "mean_absolute_difference_in_changes_between_members_as_percent_of_their_mean_size": 10.7}, "rev-vdW-DF2 against r²SCAN+rVV10": {"on_each_member's_sign": {"agree": 3, "disagree": 0}, "on_each_pair's_order": {"agree": 3, "disagree": 0}, "mean_difference": 0.333, "mean_absolute_difference_as_percent_of_the_mean_size": 18.3, "mean_absolute_difference_in_changes_between_members_as_percent_of_their_mean_size": 10.7}, "ωB97M-V against r²SCAN+rVV10": {"on_each_member's_sign": {"agree": 2, "disagree": 0}, "on_each_pair's_order": {"agree": 1, "disagree": 0}, "mean_difference": -0.065, "mean_absolute_difference_as_percent_of_the_mean_size": 3.6, "mean_absolute_difference_in_changes_between_members_as_percent_of_their_mean_size": 3.6}, "RPBE against r²SCAN+rVV10": {"on_each_member's_sign": {"agree": 3, "disagree": 0}, "on_each_pair's_order": {"agree": 3, "disagree": 0}, "mean_difference": 1.43, "mean_absolute_difference_as_percent_of_the_mean_size": 78.9, "mean_absolute_difference_in_changes_between_members_as_percent_of_their_mean_size": 28.6}}}, {"quantity": "the adsorption energy, in eV", "methods_and_checks": ["Plane-wave PAW DFT on slabs in the DFT code, with no zero-point terms. A learned potential proposed the structures, r²SCAN+rVV10 converged them, and any other method is a single point on those. This sort of step missed our check against measurements. Against 3 measured activation energies of hydrides' and HCl's sticking on Si(001) and Ge(001), with zero-point terms added and the lowest of our mechanisms for each, r²SCAN+rVV10 was off by 0.33 eV on average (98% of their mean size), and too low in each. On the same structures the error was 0.26 eV (77%) in HSE06-D3(BJ), 0.21 eV (62%) in rev-vdW-DF2, 0.19 eV (57%) in RPBE. An apparent activation energy of sticking is only a rough measure of the saddle's energy from the gas. RPBE has no dispersion term, so can put a state that dispersion binds, as it does a large adsorbed molecule, far too high. The methods' agreement is therefore also counted without it."], "members": [{"member": "none", "r²SCAN+rVV10": -1.67, "HSE06-D3(BJ)": -1.79, "rev-vdW-DF2": -1.35, "RPBE": -0.15, "ωB97M-V": -1.75}, {"member": "with one Al atom in the nearest like top site that isn't bonded to the site", "r²SCAN+rVV10": -1.68, "HSE06-D3(BJ)": -1.8, "rev-vdW-DF2": -1.37, "RPBE": -0.17, "ωB97M-V": -1.76}, {"member": "with one In atom in the nearest like top site that isn't bonded to the site", "r²SCAN+rVV10": -1.74, "HSE06-D3(BJ)": -1.85, "rev-vdW-DF2": -1.37, "RPBE": -0.22, "ωB97M-V": -1.79}, {"member": "with one Mg atom in the nearest like top site that isn't bonded to the site", "note": "Its own record lists a doubt.", "r²SCAN+rVV10": -1.87, "HSE06-D3(BJ)": -2.0, "rev-vdW-DF2": -1.53, "RPBE": -0.43}, {"member": "with one Sc atom in the nearest like top site that isn't bonded to the site", "r²SCAN+rVV10": -2.05, "HSE06-D3(BJ)": -2.2, "rev-vdW-DF2": -1.7, "RPBE": -0.57, "ωB97M-V": -2.12}], "agreement": {"margin": 0.03, "all methods but RPBE": {"on_each_member's_sign": {"agree": 5, "disagree": 0}, "on_each_pair's_order": {"agree": 7, "disagree": 0, "too_close_to_tell": 3}}, "all methods": {"on_each_member's_sign": {"agree": 5, "disagree": 0}, "on_each_pair's_order": {"agree": 7, "disagree": 0, "too_close_to_tell": 3}}, "HSE06-D3(BJ) against r²SCAN+rVV10": {"on_each_member's_sign": {"agree": 5, "disagree": 0}, "on_each_pair's_order": {"agree": 9, "disagree": 0, "too_close_to_tell": 1}, "mean_difference": -0.126, "mean_absolute_difference_as_percent_of_the_mean_size": 7.0, "mean_absolute_difference_in_changes_between_members_as_percent_of_their_mean_size": 9.5}, "rev-vdW-DF2 against r²SCAN+rVV10": {"on_each_member's_sign": {"agree": 5, "disagree": 0}, "on_each_pair's_order": {"agree": 7, "disagree": 0, "too_close_to_tell": 3}, "mean_difference": 0.338, "mean_absolute_difference_as_percent_of_the_mean_size": 18.8, "mean_absolute_difference_in_changes_between_members_as_percent_of_their_mean_size": 15.8}, "ωB97M-V against r²SCAN+rVV10": {"on_each_member's_sign": {"agree": 4, "disagree": 0}, "on_each_pair's_order": {"agree": 4, "disagree": 0, "too_close_to_tell": 2}, "mean_difference": -0.07, "mean_absolute_difference_as_percent_of_the_mean_size": 3.9, "mean_absolute_difference_in_changes_between_members_as_percent_of_their_mean_size": 8.3}, "RPBE against r²SCAN+rVV10": {"on_each_member's_sign": {"agree": 5, "disagree": 0}, "on_each_pair's_order": {"agree": 9, "disagree": 0, "too_close_to_tell": 1}, "mean_difference": 1.49, "mean_absolute_difference_as_percent_of_the_mean_size": 82.9, "mean_absolute_difference_in_changes_between_members_as_percent_of_their_mean_size": 21.1}}}, {"quantity": "the reaction energy, in eV", "methods_and_checks": ["Plane-wave PAW DFT on slabs in the DFT code, with no zero-point terms. A learned potential proposed the structures, r²SCAN+rVV10 converged them, and any other method is a single point on those. This sort of step missed our check against measurements. Against 3 measured activation energies of hydrides' and HCl's sticking on Si(001) and Ge(001), with zero-point terms added and the lowest of our mechanisms for each, r²SCAN+rVV10 was off by 0.33 eV on average (98% of their mean size), and too low in each. On the same structures the error was 0.26 eV (77%) in HSE06-D3(BJ), 0.21 eV (62%) in rev-vdW-DF2, 0.19 eV (57%) in RPBE. An apparent activation energy of sticking is only a rough measure of the saddle's energy from the gas. RPBE has no dispersion term, so can put a state that dispersion binds, as it does a large adsorbed molecule, far too high. The methods' agreement is therefore also counted without it."], "members": [{"member": "none", "r²SCAN+rVV10": -2.57, "HSE06-D3(BJ)": -2.71, "rev-vdW-DF2": -2.28, "RPBE": -1.19, "ωB97M-V": -2.65}, {"member": "with one Al atom in the nearest like top site that isn't bonded to the site", "r²SCAN+rVV10": -2.57, "HSE06-D3(BJ)": -2.71, "rev-vdW-DF2": -2.29, "RPBE": -1.2, "ωB97M-V": -2.65}, {"member": "with one In atom in the nearest like top site that isn't bonded to the site", "r²SCAN+rVV10": -2.53, "HSE06-D3(BJ)": -2.67, "rev-vdW-DF2": -2.23, "RPBE": -1.11, "ωB97M-V": -2.63}, {"member": "with one Mg atom in the nearest like top site that isn't bonded to the site", "note": "Its own record lists a doubt.", "r²SCAN+rVV10": -2.41, "HSE06-D3(BJ)": -2.56, "rev-vdW-DF2": -2.15, "RPBE": -1.08}, {"member": "with one Sc atom in the nearest like top site that isn't bonded to the site", "r²SCAN+rVV10": -2.56, "HSE06-D3(BJ)": -2.7, "rev-vdW-DF2": -2.26, "RPBE": -1.15, "ωB97M-V": -2.66}, {"member": "with one Si atom in the nearest like top site that isn't bonded to the site", "r²SCAN+rVV10": -2.61, "HSE06-D3(BJ)": -2.75, "rev-vdW-DF2": -2.33, "RPBE": -1.24, "ωB97M-V": -2.69}], "agreement": {"margin": 0.03, "all methods but RPBE": {"on_each_member's_sign": {"agree": 6, "disagree": 0}, "on_each_pair's_order": {"agree": 8, "disagree": 0, "too_close_to_tell": 7}}, "all methods": {"on_each_member's_sign": {"agree": 6, "disagree": 0}, "on_each_pair's_order": {"agree": 7, "disagree": 0, "too_close_to_tell": 8}}, "HSE06-D3(BJ) against r²SCAN+rVV10": {"on_each_member's_sign": {"agree": 6, "disagree": 0}, "on_each_pair's_order": {"agree": 11, "disagree": 0, "too_close_to_tell": 4}, "mean_difference": -0.142, "mean_absolute_difference_as_percent_of_the_mean_size": 5.6, "mean_absolute_difference_in_changes_between_members_as_percent_of_their_mean_size": 4.4}, "rev-vdW-DF2 against r²SCAN+rVV10": {"on_each_member's_sign": {"agree": 6, "disagree": 0}, "on_each_pair's_order": {"agree": 11, "disagree": 0, "too_close_to_tell": 4}, "mean_difference": 0.285, "mean_absolute_difference_as_percent_of_the_mean_size": 11.2, "mean_absolute_difference_in_changes_between_members_as_percent_of_their_mean_size": 23.9}, "ωB97M-V against r²SCAN+rVV10": {"on_each_member's_sign": {"agree": 5, "disagree": 0}, "on_each_pair's_order": {"agree": 3, "disagree": 0, "too_close_to_tell": 7}, "mean_difference": -0.088, "mean_absolute_difference_as_percent_of_the_mean_size": 3.4, "mean_absolute_difference_in_changes_between_members_as_percent_of_their_mean_size": 35.3}, "RPBE against r²SCAN+rVV10": {"on_each_member's_sign": {"agree": 6, "disagree": 0}, "on_each_pair's_order": {"agree": 10, "disagree": 0, "too_close_to_tell": 5}, "mean_difference": 1.38, "mean_absolute_difference_as_percent_of_the_mean_size": 54.3, "mean_absolute_difference_in_changes_between_members_as_percent_of_their_mean_size": 51.3}}}]}